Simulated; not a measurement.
{"formula": "K3CuZn2F9", "space_group": "C2/m", "property": "Bader charges", "method": {"name": "r²SCAN+U (U = 3 eV on Cu), with Bader's analysis of the density", "program": "our DFT code", "known_error": "In our tests on over 100 crystals, our DFT code's and VASP's mean charges of an element differed by 0.01 e in the median, and by about 0.3 e at most, in perchlorates, where our DFT code's match a calculation with all the electrons."}, "notes": ["A Bader charge is not an oxidation state: in a salt it's usually smaller, and in an alloy it also counts how the atoms share the space.", "Our own script averages the atoms' charges, and gives any maximum of the density on a bond between two like atoms of a non-metal or metalloid to those atoms.", "The remaining notes are on the crystal's structure and ground state.", "In our tests on five chlorides and bromides, the gap in r²SCAN with a U was up to 1.5 eV too narrow. We have tested no fluoride, whose gap may be several eV too narrow.", "r²SCAN+U can choose the wrong magnetic order, or give one to a crystal that really has none.", "With a U, an order of the d orbitals can distort a crystal far more than it really does."], "values": {"mean_charges_e": {"K": 0.9, "Cu": 1.45, "Zn": 1.52, "F": -0.8}, "mean_basin_volumes_Å3": {"K": 17.5, "Cu": 8.5, "Zn": 8.3, "F": 13.4}}, "structure": {"cell": {"a": 9.839, "b": 5.754, "c": 7.002, "beta": 91.27}, "sites": [["K", "2a", 0, 0, 0], ["K", "4i", 0.3361, 0, 0.3338], ["Cu", "2c", 0, 0, 0.5], ["Zn", "4i", 0.3312, 0, 0.8332], ["F", "2b", 0, 0.5, 0], ["F", "4e", 0.25, 0.25, 0], ["F", "4i", 0.1539, 0, 0.6689], ["F", "8j", 0.0914, 0.254, 0.3346]], "relaxed_in": "r²SCAN+U (U = 3 eV on Cu)", "starting_structure": "a calculated one from the Alexandria database"}, "ground_state": {"method": "r²SCAN+U", "program": "our DFT code", "energy_above_hull_meV_per_atom": 7, "magnetic_order": "antiferromagnetic"}, "notes_on_the_results": {"notes": ["The remaining notes are on the crystal's structure and ground state.", "The crystal's relaxation began in space group P-3m1 with 15 atoms in the primitive cell, and didn't keep that symmetry."]}, "run_times": {"this_property": ["Our DFT code, r²SCAN+U single point with Bader charges (30 atoms, 96 k-points, spin-polarised): 90 s on 16 vCPUs (Intel Xeon)."]}}